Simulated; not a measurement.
{"formula": "SrRhCu2", "space_group": "R-3m", "property": "orbital make-up of the electronic states", "method": {"name": "r²SCAN, with Löwdin's projections of the states", "program": "our DFT code", "known_error": "In our tests on 61 crystals, our DFT code and VASP agreed within 0.05 eV on a centre and 1 point on a share nine times in ten, but another choice of orbitals often changes a share by 10 to 60% of itself, and typically moves a centre by 0.1 eV, or by 0.3 for an early metal's d and 0.7 for a metal's p."}, "notes": ["Our DFT code projects the states on free atoms' orbitals, made orthogonal by Löwdin's method, and our own script averages over energy, so counts and shares are approximate.", "A shell's centre is the mean energy of the middle 80% of its filled states, over all its element's atoms, and its marks are the means around their 10% and 90% points. Its count includes its share of the bonds, so a formally empty shell has one too.", "Energies are from the Fermi level, and states are counted down to −12 eV. A shell may have gaps between its marks, so its centre is a mean and needn't be a level. Weight in a distant band can pull a mark far out, and the centre too.", "Densities of states are of both spins, and are converged to about 5%, except beside narrow peaks and in dips. Those at the Fermi level are averaged over about 0.1 eV, so beside a steep edge they take in its tail.", "The rest of the states lies in shells that aren't named, such as most elements' outer s, or in no orbital, as between the atoms. Most metals' empty p shells aren't projected on, so their neighbours' counts and shares take in part of that weight.", "The empty d shell of Sr is projected on for the shares, and not for the counts.", "The d shell of Sr is wide enough to take in part of the neighbours' states, so its weight at the Fermi level can be too high."], "structure": {"cell": {"a": 4.245, "c": 15.38}, "sites": [["Sr", "3a", 0, 0, 0], ["Rh", "3b", 0, 0, 0.5], ["Cu", "6c", 0, 0, 0.19]], "relaxed_in": "r²SCAN", "starting_structure": "a calculated one from the Alexandria database"}, "values": {"filled_shells": {"Rh 4d": {"electrons_per_atom": 8.8, "centre_eV": -2.02, "lower_mark_eV": -4.3, "upper_mark_eV": -0.7}, "Cu 3d": {"electrons_per_atom": 9.8, "centre_eV": -2.99, "lower_mark_eV": -4.1, "upper_mark_eV": -1.7}}, "states_at_the_fermi_level_per_eV_per_atom": 0.5, "mean_states_per_eV_per_atom_in_ranges_from_the_fermi_level": {"−1.5 to 0 eV": 1.06, "−0.3 to 0 eV": 0.45, "0 to 0.3 eV": 0.5, "0 to 1.5 eV": 0.48}, "shares_at_the_fermi_level_percent": {"Rh 4d": 42, "Cu 3d": 20, "Sr 4d": 11, "the rest": 27}, "states_at_the_fermi_level_per_eV_per_atom_of_its_element": {"Sr 4d": 0.22, "Rh 4d": 0.84, "Cu 3d": 0.2}}, "ground_state": {"method": "r²SCAN", "program": "our DFT code", "energy_above_hull_meV_per_atom": 40, "magnetic_order": "none"}, "notes_on_the_results": {"notes": ["Within 1.5 eV of the Fermi level the density of states, per eV and atom and averaged over about 0.1 eV, is highest (2.58) at −0.95 eV. It stays above half of that from −1.48 to −0.83 eV. Within 1.5 eV of the Fermi level it is lowest (0.38) at +0.50 eV."]}, "run_times": {"this_property": ["Our DFT code, r²SCAN single point with density of states, 2 runs (4 atoms, 10×10×10 k-mesh, 18×18×18 k-mesh for the density of states): 39 to 41 s each on 4 vCPUs (AMD EPYC).", "Of these, the runs added for the analysis of the shells (methods run: r²SCAN) used 2.7 vCPU-minutes.", "Of these, the runs added for the analysis of the Fermi level (methods run: r²SCAN) used 2.6 vCPU-minutes.", "A calculation may also rest on runs that weren't added for it."]}}